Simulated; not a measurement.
{"formula": "Ra2NpAmO6", "space_group": "P-1", "property": "magnetic ground state among collinear orders", "method": {"name": "r²SCAN+U (U = 1 eV on Np)", "program": "dft", "known_error": "Our tests don't give its error for the magnetic order of a compound of Np or Pu, and it can choose the wrong order, or give one to a crystal that really has none."}, "notes": ["The moments are spins alone, and a site's is that within a sphere whose radius is about 0.4 of its atom's shortest bond.", "A label such as O2 counts that element's sites, in the structure's order.", "The values with spin–orbit coupling rest on a further run, with no atom moved and the spins started along c. All the others leave it out. A small change in an actinide's spin doesn't show that the coupling matters little.", "Nearly all the compounds of Am and Ra from which the hull is built are copies of like elements' compounds, so a missing competing phase is likelier than usual.", "A partly filled 5f shell has several states in r²SCAN, and a calculation can end in one that is up to 0.1 eV per atom above the lowest, with another gap and another ranking of the magnetic orders. An order of the 5f electrons can distort a crystal far more here than it really does: in our tests it strained a cubic one by 3.5%. In our tests against measurement, r²SCAN bound trivalent americium too weakly, by about 0.8 eV for each Am atom, and tetravalent by 0.4. So it can make americium divalent where it really isn't.", "The moments on neptunium and americium are the spins alone, without the orbital moment, which opposes the spin and is usually as large or larger. The real moments on neptunium and americium, and their order, may be quite different, or they may vanish.", "r²SCAN puts the filled 5f levels of americium too high and the empty ones too low, so the real gap may be much wider than r²SCAN's, as it was by 1.5 to 2 eV in our tests of three dioxides.", "The ground state's two gaps alone don't show whether spin–orbit coupling has inverted the bands.", "With spin–orbit coupling a gap in r²SCAN+U is usually too narrow, unless the bands are inverted, so it needn't be nearer the real one than the gap without."], "caution": "Some of these results are doubtful; see the notes after them.", "values": {"magnetic_order": "antiferromagnetic", "kind_of_order_is_decided_in_this_method": false, "net_moment_μB_per_formula_unit": 0.0, "site_moments_μB": {"Np": [1.99, -1.99], "Am": [5.21, -5.21], "O2": [0.07, -0.07], "O3": [0.07, -0.07]}, "with_spin_orbit": {"sizes_of_spin_moments_μB": {"Np": 1.86, "Am": 5.0}}, "without_it_on_the_same_k_points": {"sizes_of_spin_moments_μB": {"Np": 1.99, "Am": 5.21}}, "list_of_orders_from_another_structure_or_filling": [{"order": "parallel spins", "energy_meV_per_magnetic_atom": 0}, {"order": "the ground state's order (spins opposed in none of the Am–Np pairs at 4.43 Å, half at 4.45 Å, half of the Np–Np pairs at 6.27 Å and 3/4 at 6.29 Å)", "energy_meV_per_magnetic_atom": 2.5}, {"order": "spins opposed in none of the Am–Np pairs at 4.43 Å, half at 4.45 Å, half of the Np–Np pairs at 6.27 Å and half at 6.29 Å", "energy_meV_per_magnetic_atom": 11.4}]}, "structure": {"cell": {"a": 6.266, "b": 6.269, "c": 6.285, "alpha": 89.89, "beta": 60.3, "gamma": 60.09}, "sites": [["Ra", "2i", 0.4952, 0.7546, 0.2552], ["Np", "1a", 0, 0, 0], ["Am", "1g", 0, 0.5, 0.5], ["O", "2i", 0.0088, 0.7815, 0.7103], ["O", "2i", 0.0462, 0.7081, 0.1815], ["O", "2i", 0.4755, 0.7948, 0.7398]], "relaxed_in": "r²SCAN+U (U = 1 eV on Np)", "starting_structure": "a guess, made by putting other elements into another crystal's structure, with its cell estimated from like compounds, by learned potentials and a fit to DFT's volumes"}, "ground_state": {"method": "r²SCAN+U", "program": "dft", "energy_above_hull_meV_per_atom": 8}, "notes_on_the_results": {"notes": ["By their coarse meshes of k-points, the list's energies can be several meV off.", "The runs in the list of orders had another structure, spin state or filling of the orbitals than the ground state, so their energies don't measure the coupling of its spins.", "The crystal's relaxation began in space group Fm-3m with 10 atoms in the primitive cell, and didn't keep that symmetry.", "The magnetic order is undecided, since the lowest states are too close to rank with confidence. One of them has a net moment of 8.0 μB per formula unit, and the values are for another. Spins are opposed in half of the Am–Np pairs at 4.44 Å and in none at 4.46 Å. The spins form alternating (111) layers, 4.4 Å apart. In the usual cubic axes of the undistorted crystal, they are (100) layers. The pairs that O bridges at over 140° are Am–O–Np at 4.44 Å (162 to 164°), half opposed; and Am–O–Np at 4.46 Å (167°), all parallel.", "This is the lowest state found from ten collinear starts. The list's distances and energies, per Np or Am atom, are from rougher runs with fewer k-points, on the structure to which parallel spins first relaxed. With the two compared states relaxed and with the full k-points, this state lies 0.6 meV per Np or Am atom below parallel spins. The gap depends on the order: in r²SCAN+U and on the same k-points, another state, with a net moment of 8.0 μB per formula unit, has a gap that is 0.13 eV narrower. The list leaves out further states, from +25 up.", "Parallel spins gain 23 meV per Np or Am atom by a distortion that changes the crystal's symmetry, to which an opposed order led, and the comparison allows for that. Much of that gain may come from another filling of the f orbitals, and not from the atoms' moves.", "The electrons with a U may settle in several states, and this is the lowest that a search found in this cell. The orbitals with a U have less symmetry than the starting structure, and the atoms were free to follow. An order of f orbitals can distort a crystal far more here than it really does. A run that starts from free atoms' orbitals, with high parallel spins, ends instead in a metal. Before DFT's relaxation, which may have begun from a structure that a learned potential had relaxed, that lies 29 meV per atom above the lowest state that a search of the orbitals finds."]}}